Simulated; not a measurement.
{"formula": "Hf5CN4", "space_group": "R-3m", "property": "optical response and colour of a metal", "method": {"name": "r²SCAN", "program": "dft", "known_error": "In our tests on 21 metals, its reflectance near 633 nm missed the measured one by 4 percentage points in the median, but by 19 to 28 in copper, TiN and AuAl₂, and in an earlier test by 38 in VN."}, "notes": ["The spectrum is that of independent particles, without local fields or spin–orbit coupling. The free electrons' damping isn't calculated, but taken as 0.1 eV. The transitions between bands are smeared by 0.1 eV, and their lifetimes, which would smooth peaks and dips, are left out.", "A reflectance is a flat surface's at normal incidence, and the colour is that of its mirror reflection in daylight. They and ε are means over polarisations. The film is free-standing and has that mean ε, and the sunlight is AM1.5G. The sphere is far smaller than the wavelength, and a value for a range is a mean over photon energy.", "The lowest plasmon is taken as the first energy at which ε₁ rises through zero with an ε₂ under 2, or under 5 if that zero is sharp. The strongest peak of energy loss can lie far higher. Over 8 eV ε₁ often grazes zero, so the plasmon can be many eV wide, and another zero could have counted. Its energy hasn't been tested against measurement.", "The remaining notes are on the crystal's structure and ground state.", "Another structure of this formula, one from Alexandria in space group I4/m, lies 16 meV per atom below the crystal."], "structure": {"cell": {"a": 3.221, "c": 39.337}, "sites": [["Hf", "3a", 0, 0, 0], ["Hf", "6c", 0, 0, 0.1995], ["Hf", "6c", 0, 0, 0.3992], ["C", "3b", 0, 0, 0.5], ["N", "6c", 0, 0, 0.0984], ["N", "6c", 0, 0, 0.2999]], "relaxed_in": "r²SCAN", "starting_structure": "a calculated one, made by putting other elements into a structure from the Materials Project or the Crystallography Open Database and relaxing it with the learned potential PET-OMat"}, "values": {"unscreened_plasma_energy_of_free_electrons_eV": 7.56, "least_unscreened_plasma_energy_over_polarisations_eV": 6.89, "polarisation_of_plasmon_and_onset": "across c", "lowest_plasmon_eV": 19.24, "interband_onset_eV": null, "reflectance_percent": {"450 nm": 46, "550 nm": 88, "633 nm": 92, "650 nm": 93}, "permittivity_at_633_nm": {"ε1": -12, "ε2": 1.8}, "interband_ε2": {"0.5 eV": 56, "0.75 eV": 14, "1 eV": 5.2, "1.25 eV": 2.7, "1.5 eV": 1.7, "2 eV": 1.0, "3 eV": 2.0, "5 eV": 5.1}, "plasmonic_quality_−ε1/ε2_at_633_nm": 6.6, "colour_CIELAB": {"L*": 94, "a*": -7, "b*": 33, "C*": 34}, "sunlight_absorbed_by_an_opaque_piece_percent": 17, "daylight_through_a_10_nm_film_percent": 71, "width_of_hyperbolic_range_eV": 0.0, "absorption_of_a_small_sphere_in_water_um2_per_um3": {"400 to 700 nm": 57, "700 to 1350 nm": 0.88}, "mean_interband_ε2_from_800_to_2500_nm": 11}, "ground_state": {"method": "r²SCAN", "program": "dft", "energy_above_hull_meV_per_atom": 28, "magnetic_order": "none"}, "notes_on_the_results": {"notes": ["The free electrons' plasma energy is 7.56 eV (7.9 across c and 6.9 along c). The plasmon is given for light polarised across c, where the crystal conducts best. That polarisation's ε₁ first rises through zero at 3.10 eV, but with an ε₂ of 2.3 that is too damped to count as a plasmon. With such a loss a zero counts only if its width is under a fifth of its energy, and this one's width is 1.15 eV. The lowest zero that is sharp, or has little loss, is the plasmon at 19.24 eV. By axis, the lowest plasmons are: none under 8 eV (a zero at 3.10 eV is too damped) across c and 3.02 eV along c.", "For light polarised across c, the ε₂ of the transitions between bands is already over 1 at 0.3 eV, the lowest energy that is looked at, so no onset is given. But it falls under 1 higher up. Counting only energies below 5 eV, it stays there longest from 1.54 eV, and that stretch ends at 2.43 eV. A clear window, in which it stays under 1 just above the plasmon, is looked for only where the plasmon lies under 5 eV.", "At 633 nm, depending on the polarisation, it reflects 94% across c and 90% along c, a contrast of 4 points.", "Between 0.5 and 5 eV, a small sphere of it in water absorbs with its most prominent peak at 2.47 eV, where its cross-section for each volume is 153 μm² per μm³ and ε is −3.6 + 1.6i for the polarisation that absorbs most. The sphere's plasmon needs ε₁ near −3.5 and a small ε₂.", "From 3.02 eV to 3.09 eV, ε₁ is negative for one polarisation and positive for another. But to count as hyperbolic it has to be larger in size than ε₂ in both, and no such range is 0.05 eV wide. Within that stretch it comes nearest at 3.05 eV, where ε is −0.19 + 2.4i across c and 0.18 + 1.8i along c."]}, "run_times": {"this_property": ["r²SCAN single point with independent-particle optics (10 atoms, 675 k-points, 64 empty bands): 31 min on 4 vCPUs (AMD EPYC)."]}}